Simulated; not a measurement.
{"formula": "C9H13CuN4S4", "space_group": "P-1", "property": "relaxed structure and formation energy", "method": {"name": "r²SCAN+rVV10", "program": "dft", "known_error": "On molecular and organic crystals with hydrogen in our tests, none with a Hubbard U, it put 14 formation energies 0.1 eV per atom below their measured enthalpies, and made volumes 5% too small, on average. Its competing phases and elements may have used any of our builds. Put on one zero, their energies agreed within 0.13 meV per atom in nine of ten, but about one magnetic run in fifty ended in another state."}, "notes": ["The hull is built from a list of measured and predicted phases of these elements, in the same method. Most of those were relaxed by a learned potential and then loosely by DFT, which in a few left the potential's cell as it was.", "In our tests the cohesive energies of 22 transition metals missed by 0.4 eV per atom on average, and a compound carries its elements' errors in proportion.", "The formation energy leaves out zero-point energy, which matters with so much hydrogen.", "The cohesive energy is relative to free atoms, and not to free molecules.", "An organic compound can lie far above the hull and still keep, since its bonds change only over high barriers.", "The groups are judged by their atoms' distances, and leave out bonds to metals.", "A label such as C1 counts that element's sites, in the structure's order.", "The formation energy is relative to fcc Cu, graphite, N₂ molecules, H₂ molecules and orthorhombic S₈.", "Our list of phases has no other structure of this formula, so none was compared.", "r²SCAN+rVV10 puts Cu's and Ag's filled d levels too high, so such a compound's gap is typically 0.6 to 1.1 eV too narrow, and can close."], "values": {"formation_energy_eV_per_atom": -0.001, "energy_above_hull_meV_per_atom": 241, "cohesive_energy_eV_per_atom": 4.37, "band_gap_eV": 0.82, "gap_is_direct": false, "least_direct_gap_eV": 0.87, "density_g_per_cm3": 1.83, "volume_Å3_per_atom": 10.82, "magnetic_order": "none", "covalent_groups_of_non_metals_per_formula_unit": {"C9H13N4S4": 1}, "dimensions_of_bonding": 0, "is_polar": false, "nearest_neighbours_Å": {"C–H": 1.08, "C–N": 1.29, "C–S": 1.73, "Cu–N": 1.89}, "neighbours": {"Cu": "2 N at 1.89 and 1.90 Å (98° apart) and 2 S at 2.16 Å [CuN₂S₂, with angles of 88 to 164°]", "C1 and C5": "1 N at 1.34 Å and 2 C at 1.39 to 1.50 Å", "C2": "1 H at 1.08 Å and 2 C at 1.39 and 1.40 Å (C–C–C 130°)", "C3 and C7": "1 N at 1.29 to 1.30 Å and 2 S at 1.73 to 1.75 Å", "C4 and C6": "3 H at 1.09 Å and 1 C at 1.49 to 1.50 Å", "C8 and C9": "3 H at 1.09 Å and 1 S at 1.80 Å", "N1 and N3": "1 C at 1.34 Å, 1 N at 1.36 to 1.37 Å (C–N–N 115 to 116°) and 1 Cu at 1.89 to 1.90 Å", "N2 and N4": "1 C at 1.29 to 1.30 Å and 1 N at 1.36 to 1.37 Å (C–N–N 114°)", "H1, H2, H3, H4, H5, H6, H7, H8, H9, H10, H11, H12 and H13": "1 C at 1.08 to 1.09 Å", "S1 and S2": "1 C at 1.73 to 1.75 Å and 1 Cu at 2.16 Å (C–S–Cu 93 to 94°)", "S3 and S4": "2 C at 1.74 to 1.80 Å (103° apart)"}, "lowest_mixture_of_other_formulas": [{"formula": "(NH4)2S", "space_group": "Fm-3m", "share_of_atoms": 0.399, "formation_energy_eV_per_atom": -0.377, "structure_is_from": "OQMD"}, {"formula": "C", "share_of_atoms": 0.274}, {"formula": "(NH4)2S5", "space_group": "P2_1/c", "share_of_atoms": 0.181, "formation_energy_eV_per_atom": -0.3, "structure_is_from": "the Materials Project"}, {"formula": "C3H6N6", "space_group": "P2_1/c", "share_of_atoms": 0.081, "formation_energy_eV_per_atom": -0.23}, {"formula": "CuS", "space_group": "R-3m", "share_of_atoms": 0.065, "formation_energy_eV_per_atom": -0.291, "structure_is_from": "our own calculations"}], "energy_above_that_mixture_meV_per_atom": 241}, "structure": {"cell": {"a": 7.427, "b": 8.756, "c": 11.324, "alpha": 107.57, "beta": 106.06, "gamma": 90.82}, "sites": [["Cu", "2i", 0.1033, 0.1693, 0.3469], ["C", "2i", 0.0528, 0.1599, 0.7815], ["C", "2i", 0.0602, 0.8012, 0.3244], ["C", "2i", 0.1319, 0.8446, 0.904], ["C", "2i", 0.1749, 0.2923, 0.8946], ["C", "2i", 0.1906, 0.8997, 0.437], ["C", "2i", 0.2876, 0.8285, 0.5391], ["C", "2i", 0.3584, 0.297, 0.6027], ["C", "2i", 0.4002, 0.9662, 0.143], ["C", "2i", 0.4779, 0.6122, 0.7587], ["N", "2i", 0.0563, 0.008, 0.7835], ["N", "2i", 0.1552, 0.9888, 0.8987], ["N", "2i", 0.2338, 0.0569, 0.4572], ["N", "2i", 0.3444, 0.1416, 0.5783], ["H", "2i", 0.0448, 0.6754, 0.3173], ["H", "2i", 0.1362, 0.2996, 0.9823], ["H", "2i", 0.1607, 0.4071, 0.8759], ["H", "2i", 0.2518, 0.6988, 0.505], ["H", "2i", 0.2467, 0.881, 0.6273], ["H", "2i", 0.3224, 0.2684, 0.9126], ["H", "2i", 0.3075, 0.0592, 0.1652], ["H", "2i", 0.3298, 0.6205, 0.754], ["H", "2i", 0.4398, 0.8571, 0.5657], ["H", "2i", 0.4337, 0.3153, 0.1457], ["H", "2i", 0.5119, 0.6531, 0.6849], ["H", "2i", 0.504, 0.0059, 0.1039], ["H", "2i", 0.4717, 0.9359, 0.2299], ["S", "2i", 0.0351, 0.3071, 0.2136], ["S", "2i", 0.213, 0.3909, 0.504], ["S", "2i", 0.2616, 0.783, 0.0318], ["S", "2i", 0.4654, 0.5911, 0.2584]], "relaxed_in": "r²SCAN+rVV10", "before_relaxation": {"source": "a measured one from the Crystallography Open Database", "space_group": "P-1", "cell": {"a": 7.584, "b": 8.798, "c": 11.601, "alpha": 106.96, "beta": 107.13, "gamma": 90.27}, "sites": [["Cu", "2i", 0.1028, 0.1709, 0.3447], ["C", "2i", 0.051, 0.1566, 0.782], ["C", "2i", 0.0593, 0.8039, 0.3241], ["C", "2i", 0.1288, 0.8427, 0.9025], ["C", "2i", 0.1694, 0.288, 0.8939], ["C", "2i", 0.1878, 0.9, 0.4351], ["C", "2i", 0.2817, 0.827, 0.5367], ["C", "2i", 0.3548, 0.2915, 0.5964], ["C", "2i", 0.3971, 0.9639, 0.1377], ["C", "2i", 0.4718, 0.5997, 0.7594], ["N", "2i", 0.0563, 0.0054, 0.7827], ["N", "2i", 0.1563, 0.9846, 0.8982], ["N", "2i", 0.2321, 0.0555, 0.4533], ["N", "2i", 0.3443, 0.137, 0.5728], ["H", "2i", 0.0436, 0.6948, 0.3193], ["H", "2i", 0.1364, 0.2889, 0.9697], ["H", "2i", 0.1488, 0.3909, 0.8779], ["H", "2i", 0.2352, 0.7141, 0.5097], ["H", "2i", 0.2552, 0.8832, 0.6152], ["H", "2i", 0.3003, 0.2699, 0.9071], ["H", "2i", 0.3157, 0.0456, 0.161], ["H", "2i", 0.3488, 0.6057, 0.7708], ["H", "2i", 0.4159, 0.8363, 0.5514], ["H", "2i", 0.4364, 0.33, 0.1646], ["H", "2i", 0.4707, 0.6337, 0.6859], ["H", "2i", 0.475, 0.0015, 0.0955], ["H", "2i", 0.476, 0.9434, 0.2142], ["S", "2i", 0.0373, 0.3065, 0.2099], ["S", "2i", 0.2081, 0.3885, 0.5024], ["S", "2i", 0.2586, 0.7827, 0.0318], ["S", "2i", 0.4689, 0.6017, 0.2661]]}}, "measured": ["Measured at 190 K: a = 7.584 Å, b = 8.798 Å, c = 11.601 Å, α = 106.96°, β = 107.13° and γ = 90.27° (Bilyj et al., Dalton transactions, 2019; COD 7700422). The relaxed volume is 4.7% smaller. In the measured cell, the relaxed fractional coordinates put every atom but H within 0.13 Å of its measured place, and every H within 0.36 Å. A measured place of H is often rough, above all where it was found with X-rays, which hardly see H and put it too near the atom that it is bonded to."], "notes_on_the_results": {"notes": ["DFT reaches this structure both by itself and after a learned potential has taken the relaxation's first steps. No distortion of lower symmetry was looked for, except any that an order of spins or orbitals brings, so the crystal may be unstable against one.", "The strongest bonds, judged by their lengths, form separate CuC₉N₄H₁₃S₄ groups, and the shortest contact between those is H–H at 2.31 Å. Between atoms other than H it is C–N at 3.39 Å.", "The CuS in the mixture lies 8 meV per atom below a measured form, which is in space group P6_3/mmc (COD 9009723).", "No moments survive from a start with parallel spins.", "The band gap is indirect, from the zone-boundary point k = (0.5, 0, −0.5) to the zone-boundary point k = (0, 0.5, −0.5). The least direct gap lies at a point near k = (0.45, 0.23, −0.55). Here k is in the reciprocal axes of the conventional cell."]}, "run_times": {"relaxation_and_ground_state": ["The learned potential PET-MAD, first guess at the structure, which DFT may not use (62 atoms): 66 s on 4 vCPUs (AMD EPYC).", "r²SCAN+rVV10 single point, 4 runs (62 atoms): from 16 s (18 k-points, spin-polarised) to 26 s (96 k-points) on 16 vCPUs (AMD EPYC), summing to 89 s.", "r²SCAN+rVV10 relaxation, 5 runs (62 atoms): from 19 s (36 k-points, 2 steps) to 2.0 min (30 k-points, spin-polarised, 17 steps) on 16 vCPUs (AMD EPYC), summing to 5.4 min.", "r²SCAN+rVV10 single point with band energies, 2 runs (62 atoms, 45 k-points): 31 s (bands at 60 k-points) and 36 s (bands at 151 k-points) on 16 vCPUs (AMD EPYC).", "Together these used 2.2 vCPU-hours."]}}